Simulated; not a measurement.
{"formula": "Hf3MnPt12", "space_group": "P4/mmm", "property": "relaxed structure and formation energy", "method": {"name": "r²SCAN", "program": "our DFT code", "known_error": "On magnetic metals in our tests, it missed measured formation enthalpies by 0.08 eV per atom and volumes by 2% on average. Its competing phases and elements may have used any of our builds. Put on one zero, their energies agreed within 0.13 meV per atom in nine of ten, but about one magnetic run in fifty ended in another state."}, "notes": ["A learned potential took the relaxation's first steps, and DFT finished it. No distortion of lower symmetry was looked for, except any that an order of spins or orbitals brings, so the crystal may be unstable against one.", "The values with spin–orbit coupling rest on a further run, with no atom moved and the spins started along c. All the others leave it out. In our tests on six compounds, our DFT code and VASP differed by 0.01 eV per atom on average in the coupling's effect on the formation energy.", "The hull is built from a list of measured and predicted phases of these elements, in the same method. Most of those were relaxed by a learned potential and then loosely by DFT, which in a few left the potential's cell as it was.", "In our tests the cohesive energies of 22 transition metals missed by 0.4 eV per atom on average, and a compound carries its elements' errors in proportion.", "The states at the Fermi level are averaged over about 0.1 eV.", "A label such as Hf1 counts that element's sites, in the structure's order.", "The formation energy is relative to hcp Hf, antiferromagnetic δ-Mn (lower in r²SCAN than its usual form) and fcc Pt.", "Our list of phases has no other structure of this formula, so none was compared.", "r²SCAN can give a metal moments that are too large, or that the real one lacks, and can choose the wrong order."], "caution": "Some of these results are doubtful; see the notes after them.", "values": {"formation_energy_eV_per_atom": -1.0, "energy_above_hull_meV_per_atom": 0, "cohesive_energy_eV_per_atom": 6.66, "band_gap_eV": 0.0, "states_at_fermi_level_per_eV_per_atom": 0.43, "unenhanced_sommerfeld_coefficient_mJ_per_K2_per_mol_of_atoms": 1.0, "density_g_per_cm3": 19.23, "volume_Å3_per_atom": 15.82, "magnetic_order": "ferromagnetic", "kind_of_order_is_decided_in_this_method": false, "net_moment_μB_per_formula_unit": 4.86, "formation_energy_with_spin_orbit_eV_per_atom": -0.974, "band_gap_with_spin_orbit_eV": 0.0, "states_at_fermi_level_with_spin_orbit_per_eV_per_atom": 0.42, "dimensions_of_bonding": 3, "is_polar": false, "nearest_neighbours_Å": {"Hf–Pt": 2.78, "Mn–Pt": 2.79, "Pt–Pt": 2.79}, "neighbours": {"Hf1 and Hf2": "12 Pt at 2.78 to 2.87 Å [cuboctahedron]", "Mn": "12 Pt (8 at 2.79 and 4 at 2.82 Å) [cuboctahedron]", "Pt1 and Pt3": "4 Hf at 2.82 Å and 8 Pt at 2.82 to 2.83 Å [cuboctahedron]", "Pt2": "8 Pt at 2.79 Å and 4 Mn at 2.82 Å [cuboctahedron]", "Pt4": "8 Pt (6 at 2.82 and 2 at 2.83 Å) and 4 Hf (2 at 2.83 and 2 at 2.87 Å) [cuboctahedron]", "Pt5": "2 Hf at 2.78 Å, 2 Mn at 2.79 Å and 8 Pt (2 at 2.79, 4 at 2.82 and 2 at 2.83 Å) [cuboctahedron]"}, "shortest_distances_of_other_pairs_Å": {"Hf–Mn": 3.88, "Hf–Hf": 3.99, "Mn–Mn": 3.99}, "lowest_mixture_of_other_formulas": [{"formula": "Hf2MnPt9", "space_group": "P4/mmm", "share_of_atoms": 0.75, "formation_energy_eV_per_atom": -0.948, "structure_is_from": "Alexandria"}, {"formula": "HfPt3", "space_group": "P6_3/mmc", "share_of_atoms": 0.25, "formation_energy_eV_per_atom": -1.15, "structure_is_from": "the Materials Project"}], "energy_above_that_mixture_meV_per_atom": -2}, "structure": {"cell": {"a": 3.99, "c": 15.904}, "sites": [["Hf", "1a", 0, 0, 0], ["Hf", "2g", 0, 0, 0.2558], ["Mn", "1b", 0, 0, 0.5], ["Pt", "1c", 0.5, 0.5, 0], ["Pt", "1d", 0.5, 0.5, 0.5], ["Pt", "2h", 0.5, 0.5, 0.2511], ["Pt", "4i", 0, 0.5, 0.1259], ["Pt", "4i", 0, 0.5, 0.3772]], "relaxed_in": "r²SCAN", "before_relaxation": {"source": "a calculated one from the Alexandria database", "space_group": "P4/mmm", "cell": {"a": 4.009, "c": 16.041}, "sites": [["Hf", "1a", 0, 0, 0], ["Hf", "2g", 0, 0, 0.256], ["Mn", "1b", 0, 0, 0.5], ["Pt", "1c", 0.5, 0.5, 0], ["Pt", "1d", 0.5, 0.5, 0.5], ["Pt", "2h", 0.5, 0.5, 0.2512], ["Pt", "4i", 0, 0.5, 0.1258], ["Pt", "4i", 0, 0.5, 0.3772]]}}, "notes_on_the_results": {"notes": ["The relaxed crystal is itself among the listed phases, one from Alexandria.", "The magnetic order is undecided, since the lowest states are too close to rank with confidence."]}, "run_times": {"relaxation_and_ground_state": ["The learned potential PET-OMat, first guess at the structure, which DFT may not use (16 atoms): 9 s on 4 vCPUs (AMD EPYC).", "Our DFT code, r²SCAN single point (16 atoms, 32 k-points, spin-polarised): 19 s on 4 vCPUs (AMD EPYC).", "Our DFT code, r²SCAN single point, 12 runs (spin-polarised): from 11 s (16 atoms, 200 k-points, light settings) to 2.4 min (64 atoms, 64 k-points, light settings) on 16 vCPUs, summing to 9.0 min.", "Our DFT code, r²SCAN relaxation, 4 runs (spin-polarised): from 23 s (16 atoms, 196 k-points, 5 steps) to 2.9 min (32 atoms, 576 k-points, 4 steps) on 16 vCPUs (AMD EPYC), summing to 5.3 min.", "Our DFT code, r²SCAN single point with band energies (16 atoms, 1,152 k-points, bands at 111 k-points, spin-polarised): 57 s on 16 vCPUs (AMD EPYC).", "Our DFT code, r²SCAN single point with density of states (16 atoms, 98 k-points, 784-point k-mesh for the density of states, spin-polarised): 21 s on 16 vCPUs (AMD EPYC).", "Our DFT code, r²SCAN+SOC single point with density of states (16 atoms, 98 k-points, 784-point k-mesh for the density of states): 2.7 min on 16 vCPUs (Intel Xeon).", "Together these used 4.9 vCPU-hours."]}}